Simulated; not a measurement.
{"formula": "Co2Ge3Te3", "space_group": "R-3", "property": "point defect", "of": {"defect": "As on Te's site", "site": ["Te", "18f", 0.0545, 0.601, 0.6014]}, "method": {"name": "HSE06 supercell at one k-point, with the atoms held where r²SCAN left them after a search in PBEsol, and corrected for its size", "program": "VASP 6.6.1, with our DFT code for the band gap and the permittivities, and pydefect 0.10.1 for the correction", "known_error": "Only two deep acceptors' levels were checked, which were 0.06 and 0.13 eV deeper than measured."}, "notes": ["Only the nearest neighbours are listed, so longer bonds may be left out.", "HSE06 may make the gap of a non-magnetic compound of Co far too wide, as it does pyrite's by over 1 eV, so levels may lie nearer one edge or both than is given."], "caution": "Some of these results are doubtful; see the notes after them.", "values": {"host_band_gap_eV": 1.1}, "structure": {"cell": {"a": 12.328, "c": 15.104}, "sites": [["Co", "6c", 0, 0, 0.2444], ["Co", "18f", 0.0013, 0.499, 0.2472], ["Ge", "18f", 0.0052, 0.8407, 0.1609], ["Ge", "18f", 0.0509, 0.782, 0.4488], ["Te", "18f", 0.018, 0.1791, 0.3344], ["Te", "18f", 0.0545, 0.601, 0.6014]], "relaxed_in": "r²SCAN", "starting_structure": "a calculated one from the Materials Project"}, "ground_state": {"method": "r²SCAN", "program": "our DFT code", "energy_above_hull_meV_per_atom": 0, "magnetic_order": "none"}, "notes_on_the_results": {"notes": ["Charges from +1 to −1 were calculated, in a supercell of 64 atoms whose images lie 12.3 Å apart. There, at one mean-value k-point, away from Γ, VASP relaxed ten defect structures with PBEsol, and then, with r²SCAN, the best at each charge that the defect held. A relaxation stops, often at its first step in the second functional, once it is predicted to gain under 4 meV more in the first or 8 meV in the second, and that gain is counted. One that runs out of steps may have up to 50 meV left. The size correction (after Kumagai and Oba) uses a static permittivity of 30. Of two sites it is on the one that is lowest at a charge of −1, by 0.02 eV in PBEsol. Its other charges were started only there, and on another site its levels may differ.", "VASP then ran HSE06 on three of the defect's structures and on the perfect cell, with the atoms held. Those are the states that were stable in r²SCAN or might become so, and the hybrid hasn't tested any other charge. The valence-band top is the perfect cell's highest level, moved by r²SCAN's step from its k-point to the true top, and the gap of 1.1 eV is HSE06's by our DFT code. These values leave out spin–orbit coupling, which narrows the ground state's gap by 0.02 eV.", "In a hybrid, at least one of this crystal's defects came out stable throughout the gap with its spin spread over many atoms. So the host's own atoms probably take moments in any cell that has spin, which then lies far too low beside those that were run without it. No charge or level here is settled.", "As the Fermi level rises through the gap, the defect's charge seems to go from +1 to −1. (+1/−1) isn't settled, and came out 0.01 eV above the valence-band top and 1.09 eV below the conduction-band bottom. It takes more than one electron at once, but there the charge 0 lies 0.01 eV higher by a hydrogen-like estimate, so near that a negative U isn't shown.", "Counting from the valence-band top, the study from r²SCAN's energies, in the same gap, has (+1/−1) at 0.06 eV.", "At a charge of −1, it has 2 Co at 2.45 Å and 2 Ge at 2.61 to 2.73 Å, where Te had 2 Co at 2.53 Å and 2 Ge at 2.75 to 2.93 Å. At a charge of +1, it has 2 Co at 2.29 Å and 1 Ge at 2.57 Å, where Te had 2 Co at 2.53 Å and 2 Ge at 2.75 to 2.93 Å (of which 1 Ge is now 3.85 Å away), and lies 0.5 Å off the site.", "The remaining notes are on the crystal's structure and ground state.", "Without spin–orbit coupling, a narrow gap in r²SCAN of a compound of Sb, Te, Hg or Tl can be too wide as well as too narrow."]}, "run_times": {"this_property": ["Our DFT code, HSE06 single point with band energies (32 atoms, 3×3×3 k-mesh, bands at 4 k-points): 8.6 min on 32 vCPUs (AMD EPYC).", "Our DFT code, HSE06 single point (32 atoms, 3×3×3 k-mesh): 4.8 min on 32 vCPUs (AMD EPYC).", "Our DFT code, r²SCAN single point with band energies (32 atoms, 32 k-points, bands at 4 k-points): 13 s on 16 vCPUs (AMD EPYC).", "Our DFT code, r²SCAN DFPT Γ-point phonons, permittivity and Born charges with their ground state (32 atoms, 54 k-points, further k-points of its own for the field's response): 16 min on 16 vCPUs (AMD EPYC).", "pydefect, finite-size charge corrections, 11 runs: 2 to 3 s each on 4 vCPUs (AMD EPYC), summing to 25 s.", "Its runs, timed or not, include those on the perfect crystal, and the semilocal search for the defect's structures."]}}